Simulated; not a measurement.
{"fragment": "Al(N(CH3)2)2(acac)", "formula": "AlC9H19N2O2", "abbreviations": {"acac": "acetylacetonate, C5H7O2"}, "face": "RuAl(100)", "about": "Part of a network of reactions for the thermal atomic layer deposition of RuAl on itself. The slab was cut from the crystal at rev-vdW-DF2's lattice (a = 2.993 Å), and is 8.8 Å thick, with its lowest 57% of atoms held and Al outermost. In rev-vdW-DF2 it had the lowest surface energy of 8 endings of 5 low-index faces that aren't polar, each in its smallest cell, at chemical potentials midway between those of the film's equilibria with its two neighbouring solids. In rev-vdW-DF2's tests of this slab with Cl, CO and an adatom, a finer k-mesh than the energies' moved an energy of adsorption by up to 0.02 eV (0.9%), a wider cell (where the site was the same) by 0.02 eV (0.9%), and more held layers by 0.02 eV (1.2%), where the percentages are of those energies' mean size.", "method": "Plane-wave PAW DFT. rev-vdW-DF2 made the structures and vibrations, from starts that learned potentials proposed, and r²SCAN+rVV10, optB88-vdW and RPBE are single points on those structures. optB88-vdW is close kin to rev-vdW-DF2, so their agreement shows little, and RPBE has no dispersion, so it binds large fragments too weakly. A star marks what is adsorbed. Each fragment is alone in its cell on a clean face, where a film that grows is crowded and rough. Energies are electronic, with no zero-point energy unless they say so. The slab is Al72Ru54, with its lowest 72 atoms held, in a cell of 1.61 nm² by 30 Å, with a dipole correction. Its k-mesh is 2×2 shifted for structures and 3×3 for energies, which are extrapolated from a Gaussian smearing of 0.2 eV. Each energy had a search for lower electronic states. rev-vdW-DF2's also tested for a magnet, and the other methods have spin only where it found one. Free molecules and solids were relaxed in rev-vdW-DF2 too, in cells and meshes of their own, and each method has one cutoff for them and the slab. Atoms count as bonded within 1.22 times the sum of their covalent radii plus 0.1 Å, and hollows of different stacking aren't told apart. Wavenumbers are with the slab held still, so by the reduced mass the stretch of a bond to one of its atoms is too low, by up to about half where that atom is much the lighter.", "search": "The learned potential PET-MAD relaxed 112 starts, which were made by docking it at random sites. It then tried 96 changes to the lowest. Another learned potential relaxed 144 more starts. DFT relaxed 4 of the proposed structures.", "known_errors": ["Against 9 binding energies of H, O and small molecules on Ru, Rh and Ir, derived from measurements, the mean absolute error was 0.33 eV (29% of the mean size) in rev-vdW-DF2, 0.49 (43%) in r²SCAN+rVV10, 0.33 (29%) in optB88-vdW and 0.29 (25%) in RPBE. In rev-vdW-DF2, all of them were too strong. RPBE's error is mostly that of NH₃ and two alkanes, which it binds too weakly or not at all. In rev-vdW-DF2, 7 differences between them of over 0.2 eV (0.61 on average) were 25% off, and 100% had the right sign. So rev-vdW-DF2 missed our pass mark (0.2 eV and 25%, with differences under 50% off and 85% right in sign). Trends between faces are barely tested. No measured case had a halogen, a precursor or a large ligand, or was on Mo or a compound.", "In all 26 whole reactions that were checked against tabulated enthalpies (of metal halides, carbonyls and RuO₄), all four methods put the way from the gaseous precursor to the film too far uphill, by a mean 1.6 to 1.9 eV a molecule (47% to 57% of the mean size). Their spread doesn't show this error, and how it's shared among the steps is unknown.", "A random 75 early fragments were searched again, about three times as hard and from another seed. In rev-vdW-DF2 that found a state over 0.1 eV lower (3% of a mean formation energy) in 6 of them, by at most 0.8 eV. The larger ones among them had had about 50 to 65 starts on PET-MAD, where later ones have 112."], "first_starts_that_became_something_else_on_PET-MAD": {"Al(CH3C(O)CC(CH3)O)(N(CH3)2)2* + H*": 7, "Al(N(CH3)2)(acac)* + N(CH3)2*": 1}, "adsorption_energy_eV": {"reaction": "Al(N(CH3)2)2(acac)(g) → Al(N(CH3)2)2(acac)*", "rev-vdW-DF2": -3.39, "r²SCAN+rVV10": -3.45, "optB88-vdW": -3.61, "RPBE": -1.14, "range": "2.47 eV, 85% of their mean size (0.22 eV without RPBE)", "signs": "agree"}, "formation_energy_eV": {"reaction": "Al(solid) + 9 CH4(g) + 2 H2O(g) + 2 NH3(g) → Al(N(CH3)2)2(acac)* + 13.5 H2(g)", "rev-vdW-DF2": 3.41, "r²SCAN+rVV10": 4.44, "optB88-vdW": 2.71, "RPBE": 7.73, "range": "5.02 eV, 110% of their mean size (1.73 eV without RPBE)", "signs": "agree"}, "desorption": {"about": "Whole, by detailed balance with an ideal gas, assuming that every collision sticks with no barrier, on 15 sites a nm². It may react sooner. The adsorbate's atoms vibrate harmonically on a rigid slab, with imaginary modes and those under 50 cm⁻¹ raised to that, which understates the entropy of what is loosely bound.", "°C": [200, 300, 400], "rev-vdW-DF2_zero_point_change_on_adsorbing_eV": 0.01, "free_energy_of_adsorption_at_10_Pa_eV": {"rev-vdW-DF2": [-1.66, -1.3, -0.94], "r²SCAN+rVV10": [-1.72, -1.35, -1.0], "optB88-vdW": [-1.88, -1.51, -1.16], "RPBE": [0.6, 0.96, 1.32]}, "log10_rate_constant_per_s": {"rev-vdW-DF2": [-13.9, -7.7, -3.4], "r²SCAN+rVV10": [-14.5, -8.2, -3.8], "optB88-vdW": [-16.3, -9.6, -5.0], "RPBE": [10.1, 12.1, 13.5], "range": [26.4, 21.7, 18.5], "range_without_RPBE": [2.4, 1.9, 1.6]}}, "in_rev-vdW-DF2": {"bonded": "Al to 1 Al; C to 1 Al; O to 1 Al (×2); N to 1 Al", "bonds_to_the_slab_Å": {"Al1–Al(s)": [3.0], "C6–Al(s)": [2.17], "O7–Al(s)": [1.91], "O15–Al(s)": [1.96], "N29–Al(s)": [2.08]}, "own_bonds_Å": {"C2–C6": 1.52, "Al1–O7": 1.8, "C6–O7": 1.51, "C6–C8": 1.47, "C8–C10": 1.36, "C10–C11": 1.49, "Al1–O15": 1.87, "C10–O15": 1.42, "Al1–N20": 1.81, "C16–N20": 1.45, "N20–C21": 1.45, "Al1–N29": 1.98, "C25–N29": 1.49, "N29–C30": 1.49}, "bader_charge_e": -1.88, "bader_charges_e": {"Al1": 2.47, "C2": 0.03, "C6": -0.1, "O7": -1.42, "C8": -0.07, "C10": 0.33, "C11": 0.04, "O15": -1.43, "C16": 0.36, "N20": -1.39, "C21": 0.36, "C25": 0.26, "N29": -1.46, "C30": 0.28}, "work_function_eV": {"clean": 3.39, "with_it": 3.16}, "largest_move_of_a_slab_atom_Å": 0.25, "wavenumbers_cm-1": "44 71 76 89 92 105 122 133 156 177 188 191 200 206 216 228 242 246 259 264 272 281 292 312 330 356 373 374 398 410 466 492 517 555 568 596 641 697 743 810 832 862 917 983 989 999 1005 1014 1046 1064 1068 1075 1083 1127 1132 1137 1164 1170 1190 1263 1273 1342 1353 1370 1398 1400 1407 1408 1409 1421 1426 1426 1429 1435 1439 1440 1450 1457 1474 1588 2815 2828 2830 2844 2883 2894 2904 2906 2942 2957 2959 2961 2964 2974 2985 2989 2993 3017 3048", "poses_and_their_eV_above_it_on_the_structures_mesh": [["Al to 1 Al; C to 1 Al; O to 1 Al (×2); N to 1 Al", 0.0], ["Al to 4 Al and 1 Ru; C to 1 Al; O to 1 Al (×2); N to 1 Al (×2)", 0.04], ["Al to 4 Al and 1 Ru; O to 1 Al (×2); C to 1 Al; N to 1 Al (×2)", 0.04], ["Al to 4 Al and 1 Ru; O to 1 Al; N to 1 Al (×2)", 0.63]], "structure_Å": "Al1 0.00 0.00 2.70; C2 3.59 -0.91 3.07; H3 3.22 -0.60 4.06; H4 4.28 -1.76 3.22; H5 4.18 -0.08 2.65; C6 2.48 -1.30 2.12; O7 1.62 -0.08 1.91; C8 1.68 -2.44 2.60; H9 2.26 -3.24 3.06; C10 0.33 -2.65 2.57; C11 -0.37 -3.80 3.20; H12 -1.11 -4.24 2.51; H13 0.34 -4.59 3.49; H14 -0.92 -3.47 4.10; O15 -0.56 -1.66 2.05; C16 0.93 0.39 5.41; H17 1.72 0.92 4.87; H18 0.49 1.10 6.15; H19 1.41 -0.42 6.01; N20 -0.07 -0.13 4.50; C21 -1.14 -0.81 5.21; H22 -1.89 -1.21 4.51; H23 -0.76 -1.67 5.82; H24 -1.66 -0.14 5.92; C25 0.14 2.77 2.94; H26 0.15 2.59 4.03; H27 1.17 2.70 2.56; H28 -0.23 3.80 2.76; N29 -0.73 1.79 2.25; C30 -2.07 1.88 2.90; H31 -2.77 1.15 2.46; H32 -2.50 2.89 2.74; H33 -1.99 1.69 3.98; Al(s) 1.35 0.21 0.03; Al(s) 3.27 -1.83 0.17; Al(s) -0.83 -1.86 0.12; Al(s) -0.83 2.23 0.22"}, "run_times": ["a search for a fragment's poses with the learned potential PET-MAD (159 atoms): 1,456 s on 16 vCPUs (AMD EPYC).", "relaxations with a learned potential, and not DFT (159 atoms): 39 s on one shared H100.", "rev-vdW-DF2 relaxation of a slab, 5 runs (126 to 159 atoms): 84 to 546 s each on 16 vCPUs (AMD EPYC).", "rev-vdW-DF2 single point on a slab, with a search for lower electronic states, 4 runs (126 to 159 atoms): 59 to 556 s each on 16 vCPUs (AMD EPYC).", "r²SCAN+rVV10 single point on a slab, with a search for lower electronic states, 2 runs (126 to 159 atoms): 266 to 273 s each on 16 vCPUs (AMD EPYC).", "optB88-vdW single point on a slab, with a search for lower electronic states, 2 runs (126 to 159 atoms): 100 to 131 s each on 16 vCPUs (AMD EPYC).", "RPBE single point on a slab, with a search for lower electronic states, 2 runs (126 to 159 atoms): 68 to 73 s each on 16 vCPUs (AMD EPYC).", "rev-vdW-DF2 force constants of an adsorbate by finite differences in the DFT code, 6 runs (159 atoms): 931 to 1,380 s each on 16 vCPUs (AMD EPYC, Intel Xeon)."]}